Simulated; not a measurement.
{"formula": "Sr4Ni", "space_group": "Pm-3m", "property": "optical response and colour of a metal", "method": {"name": "r²SCAN", "program": "dft", "known_error": "In our tests on 21 metals, its reflectance near 633 nm missed the measured one by 4 percentage points in the median, but by 19 to 28 in copper, TiN and AuAl₂, and in an earlier test by 38 in VN."}, "notes": ["The spectrum is that of independent particles, without local fields or spin–orbit coupling. The free electrons' damping isn't calculated, but taken as 0.1 eV. The transitions between bands are smeared by 0.1 eV, and their lifetimes, which would smooth peaks and dips, are left out.", "A reflectance is a flat surface's at normal incidence, and the colour is that of its mirror reflection in daylight. They and ε are means over polarisations. The film is free-standing and has that mean ε, and the sunlight is AM1.5G. The sphere is far smaller than the wavelength, and a value for a range is a mean over photon energy. The dip is the lowest clear local minimum from 390 to 750 nm, and its place is only rough.", "The lowest plasmon is taken as the first energy at which ε₁ rises through zero with an ε₂ under 2, or under 5 if that zero is sharp. The strongest peak of energy loss can lie far higher."], "caution": "The crystal's structure or ground state is in some doubt; see the notes after the results.", "structure": {"cell": {"a": 6.016}, "sites": [["Sr", "1a", 0, 0, 0], ["Sr", "3c", 0, 0.5, 0.5], ["Ni", "1b", 0.5, 0.5, 0.5]], "relaxed_in": "r²SCAN", "starting_structure": "a calculated one from the Alexandria database"}, "values": {"unscreened_plasma_energy_of_free_electrons_eV": 3.01, "lowest_plasmon_eV": 5.35, "interband_onset_eV": null, "reflectance_percent": {"450 nm": 55, "550 nm": 66, "633 nm": 64, "650 nm": 64}, "permittivity_at_633_nm": {"ε1": -8.1, "ε2": 9.5}, "dip_in_reflectance": {"wavelength_nm": 480, "reflectance_percent": 55}, "interband_ε2": {"0.5 eV": 26, "0.75 eV": 39, "1 eV": 29, "1.25 eV": 22, "1.5 eV": 17, "2 eV": 9.0, "3 eV": 3.9, "5 eV": 1.3}, "plasmonic_quality_−ε1/ε2_at_633_nm": 0.86, "colour_CIELAB": {"L*": 84, "a*": -3, "b*": 8, "C*": 9}, "sunlight_absorbed_by_an_opaque_piece_percent": 37, "daylight_through_a_10_nm_film_percent": 48, "absorption_of_a_small_sphere_in_water_um2_per_um3": {"400 to 700 nm": 46, "700 to 1350 nm": 6.8}, "mean_interband_ε2_from_800_to_2500_nm": 27}, "ground_state": {"method": "r²SCAN", "program": "dft", "energy_above_hull_meV_per_atom": 62, "magnetic_order": "none"}, "notes_on_the_results": {"notes": ["The mean ε₁ first rises through zero at 0.55 eV, but with an ε₂ of 34 that is too damped to count as a plasmon. The lowest zero that is sharp, or has little loss, is the plasmon at 5.35 eV.", "Up to 8 eV, the mean ε₂ of the transitions between bands has local peaks of 40 at 0.7 eV and 2.2 at 6.4 eV. It is already over 1 at 0.3 eV, the lowest energy that is looked at, so no onset is given. A clear window, in which it stays under 1 just above the plasmon, is looked for only where the plasmon lies under 5 eV.", "Between 0.5 and 5 eV, a small sphere of it in water absorbs with its most prominent peak at 3.38 eV, where its cross-section for each volume is 155 μm² per μm³ and ε is −3.0 + 2.2i. The sphere's plasmon needs ε₁ near −3.5 and a small ε₂.", "The remaining notes are on the crystal's structure and ground state.", "Another structure of this formula, one from Alexandria in space group Cmce, lies 18 meV per atom below the crystal."]}, "run_times": {"this_property": ["r²SCAN single point with independent-particle optics (5 atoms, 7×7×7 k-mesh, 112 bands, k·p interpolation between the k-points): 25 s on 4 vCPUs (AMD EPYC)."]}}